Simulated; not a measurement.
{"film": "hydrogenated amorphous silicon carbonitride (SiCN:H) with 39% H", "gas": "HCl", "bond": "Si–C", "reaction": "Si–C + HCl → Si–Cl + H–C", "method": "Plane-wave PAW DFT in VASP 6.6.1, at Γ, in fixed periodic cells with one molecule and no spin. The learned potential PET-MAD, with D3(BJ), proposed paths from each bond's roomiest sides, chose the bonds that DFT repeats, and chose the optimiser's steps. r²SCAN+rVV10 converged every minimum and saddle on its own forces at 400 eV, and relaxed down both sides of each saddle. Vibrations, and the energies that an outcome or a doubt quotes, are also at those settings. The other energies are single points at those structures, at 600 eV and with harder PAW datasets for most non-metals, in r²SCAN+rVV10, r²SCAN, rev-vdW-DF2 and PBE0-D3(BJ), of which the last three may prefer other structures. The top and the products were also tried as a triplet and with opposed spins, in r²SCAN+rVV10.", "cells": "The film is modelled by 5 periodic cells, with no surface, which were chosen from 12 for a low energy and a wide gap. Each was built from chosen groups, with no dangling bond, by Wooten, Winer and Weaire's bond switching on our own rough springs, at a chosen 1.9 g/cm³, so its chemistry is assumed, and a deposited film has more defects. The learned potential PET-MAD-S 1.6 then relaxed each, with or without a brief anneal, and kept whichever of 50 or more local disturbances lowered it, and r²SCAN+rVV10 relaxed it to zero stress. This record uses 3 of them, with their atoms relaxed again in VASP.", "atoms_in_a_cell": {"Si": 36, "N": 22, "C": 28, "H": 54}, "check_against_measurements": "These reactions missed our check against the literature, which is thin, and covers only H₂O and H₂ at Si–O, Ge–O, Si–Si and Si–N. With zero-point energies, r²SCAN+rVV10's lowest energies of reaction were 0.5 to 1.6 eV under four measured enthalpies, in silica, a sodium silicate and amorphous silicon, with one sign right. That mean error of 1.1 eV, or 530% of their size, misses both our first mark of 35% and the looser 0.3 eV that replaced it. Looking afterwards, we found each measured value between our lowest and typical ones, so these quickly made cells' most strained bonds are probably weaker than those that such measurements see. Only two of three measured orders were right, as H₂ came out harder to free from silicon than from its nitride. Two barriers met their mark of 25% on average, which says little: H₂'s release from silicon was 36% too high, and SiO₂'s typical barrier for H₂O matched a value that a model only extrapolates from the growth of cracks.", "known_errors": "In 14 such reactions of small molecules, all four functionals put the top too low against CCSD(T), by 0.16 to 0.23 eV on average (12 to 18%). So their agreement doesn't bound the error, and a rate may be 10³ to 10⁴ times too high at 25 °C, though tunnelling would raise the true one. Their energies of reaction were 0.03 to 0.05 eV off (4 to 8%). At 26 bonds in films, none of them a sulphide or selenide, our second DFT code agreed in r²SCAN+rVV10 to about 0.01 eV (1 to 2%). So did a 2×2×2 mesh, but for In₂O₃ and silicon's Si–Si, where it was 0.05 to 0.08 eV higher (3 to 13%). The search can miss the molecule's lowest pose near a bond, which leaves a barrier too low. The rest is by the learned potential. In a cell twice as wide, tops moved by 0.05 eV on average (3%) and products by 0.08 eV (13%), mostly down. The choice of random bonds leaves a typical value unsure by about 0.2 eV (11% of a top, and 27% of an energy of reaction), and a lowest value depends on these cells' few most strained bonds. In eight cases of silicon's compounds with no metal, a search with twice the effort moved no lowest or median top or energy of reaction by over 0.07 eV (7% of their mean size).", "definitions": "The molecule H–Y splits across one of the film's bonds M–X, to give M–Y and X–H. Here M is Si, X is C, and Y is the molecule's Cl. Energies over the free gas include the strain of making room in a cell of fixed volume, which a surface would spare, and which can outweigh the bonds' own energies in a dense film or for a large molecule. The molecule reacts alone, inside the film. A second molecule, a surface, a charge or a radical can lower the barrier greatly. Other reactions, as where H goes to an atom that isn't bonded to M, weren't searched, and may be easier or end lower. These products too may lie lower once they have moved further apart. The top is the path's highest saddle, and the barrier counts from the lowest minimum found before it, which is usually the intact molecule near the bond or bound to M. Its way through the film to that minimum isn't included, and may be the slower step. The potential also proposed other forms of the molecule and of the products near the path's two ends, and the ways between those and the path weren't followed. The energy of reaction is that of the products' lowest form found. Where the film relaxed lower once the gas was taken away, energies count from that. Rates are for one bond, by harmonic transition-state theory, with no tunnelling or back reaction. Only the molecule, M, X and X's own H vibrate, none more softly than 60 cm⁻¹. A prefactor goes with the barrier as given, and so holds the zero-point term. The rate at 1 bar is the rate once there times the chance that a molecule is there, in equilibrium with an ideal gas, and free energies have each gas at 1 bar. The film needn't last at these temperatures.", "search": "The cells have 216 such bonds. The potential searched 24 at random, and 24 more whose tops or products were their cell's lowest in a quicker look at the rest. At the random ones it found a saddle at 8, no path at 7, products that didn't last at 7, the molecule splitting at another bond first at 1 and other bonds reacting too or instead at 1. Those counts aren't DFT's.", "summary_eV": {"the lowest top over the free gas": {"r²SCAN+rVV10": -0.07, "r²SCAN": 0.17, "rev-vdW-DF2": -0.06, "PBE0-D3(BJ)": -0.05, "note": "Of the 5 bonds studied, the molecule splits at another bond first at 1."}, "the barrier at the bond with the lowest top": {"r²SCAN+rVV10": 0.38, "r²SCAN": 0.4, "rev-vdW-DF2": 0.4, "PBE0-D3(BJ)": 0.41, "note": "Of the 5 bonds studied, the molecule splits at another bond first at 1."}, "the lowest energy of reaction": {"r²SCAN+rVV10": -2.14, "r²SCAN": -1.91, "rev-vdW-DF2": -1.99, "PBE0-D3(BJ)": -2.12}, "a typical top over the free gas": {"r²SCAN+rVV10": 1.92, "r²SCAN": 2.22, "rev-vdW-DF2": 1.88, "PBE0-D3(BJ)": 1.91, "note": "It's over 2 bonds. The potential found a path of this reaction's own at only 8 of 24 random bonds. Of the 3 typical bonds studied, the molecule splits at another bond first at 1."}, "a typical barrier": {"r²SCAN+rVV10": 2.26, "r²SCAN": 2.31, "rev-vdW-DF2": 2.18, "PBE0-D3(BJ)": 2.26, "note": "It's over 2 bonds. The potential found a path of this reaction's own at only 8 of 24 random bonds. Of the 3 typical bonds studied, the molecule splits at another bond first at 1."}, "a typical energy of reaction": {"r²SCAN+rVV10": 0.37, "r²SCAN": 0.64, "rev-vdW-DF2": 0.39, "PBE0-D3(BJ)": 0.31, "note": "It's over 3 bonds. The potential found a path of this reaction's own at only 8 of 24 random bonds."}}, "methods_agree_on": {"the sign of the lowest energy of reaction": true, "the sign of a typical energy of reaction": true, "the order of the bonds' tops": true, "the order of their energies of reaction": true}, "bonds": [{"cell": 1, "atoms_M_and_X": [16, 74], "chosen_for": "a low top", "outcome": "The path has 2 saddles. The barrier counts from another minimum of the molecule's, which lies 0.10 eV under the path's start. That minimum was found close by in another search, which may not be among these runs. With the rest of the film held, the reacting atoms have no unstable vibration at the top, so their softest stands in for it, and any rate is rougher. The products' lowest form is 0.13 eV under the path's own end.", "over_the_free_gas_and_the_bare_film_eV": {"before the top": {"r²SCAN+rVV10": -0.45, "r²SCAN": -0.23, "rev-vdW-DF2": -0.46, "PBE0-D3(BJ)": -0.46}, "top": {"r²SCAN+rVV10": -0.07, "r²SCAN": 0.17, "rev-vdW-DF2": -0.06, "PBE0-D3(BJ)": -0.05}, "products": {"r²SCAN+rVV10": -1.08, "r²SCAN": -0.83, "rev-vdW-DF2": -0.88, "PBE0-D3(BJ)": -1.17}}, "barrier_eV": {"r²SCAN+rVV10": 0.38, "r²SCAN": 0.4, "rev-vdW-DF2": 0.4, "PBE0-D3(BJ)": 0.41}, "r²SCAN+rVV10": {"zero-point_energies_to_add_eV": {"before the top": 0.04, "top": 0.07, "products": 0.18}, "each_step's_start,_saddle_and_end_over_the_path's_start,_at_the_search's_settings,_eV": [[0.0, 0.25, 0.15], [0.15, 0.3, -0.57]], "bare_film": {"M's_neighbours_Å": "N 1.77, N 1.80, C 1.89, C 1.92", "X's_neighbours_Å": "H 1.10, Si 1.88, Si 1.89, Si 1.92", "angles_at_X_from_M_degrees": [93, 102, 146], "distances_Å": {"M–X": 1.92}, "Bader_charges": {"M": 2.87, "X": -2.11}, "gap_at_Γ_eV": {"r²SCAN+rVV10": 3.94, "PBE0-D3(BJ)": 5.49}}, "before the top": {"distances_Å": {"M–X": 1.92, "M–Y": 4.98, "Y–H": 1.3, "X–H": 5.92}, "Bader_charges": {"M": 2.87, "X": -2.1, "Y": -0.36, "H": 0.32}, "Y's_neighbours_Å": "H 1.30", "gap_at_Γ_eV": {"r²SCAN+rVV10": 3.99, "PBE0-D3(BJ)": 5.56}}, "top": {"distances_Å": {"M–X": 2.32, "M–Y": 2.98, "Y–H": 2.03, "X–H": 1.13}, "Bader_charges": {"M": 2.78, "X": -1.68, "Y": -0.74, "H": 0.18}, "gap_at_Γ_eV": {"r²SCAN+rVV10": 3.06, "PBE0-D3(BJ)": 4.6}}, "products": {"distances_Å": {"M–X": 3.11, "M–Y": 2.1, "Y–H": 4.01, "X–H": 1.1}, "Bader_charges": {"M": 2.9, "X": -1.38, "Y": -0.76, "H": 0.0}, "Y's_neighbours_Å": "Si 2.10", "gap_at_Γ_eV": {"r²SCAN+rVV10": 3.91, "PBE0-D3(BJ)": 5.44}}, "atoms_about_M_at_the_top_Å": "Si(M) 0.00 0.00 0.00; N -0.78 -1.18 0.99; N 1.14 0.84 1.02; C -1.58 0.79 -0.72; H(H) 1.13 -0.87 -1.59; C(X) 1.00 0.14 -2.09; H -0.22 -2.01 1.17; H -2.14 -0.12 -0.92; H -0.02 0.42 -2.32; Si 0.23 1.95 2.05; Si -1.68 -0.55 2.36; Cl(Y) 1.56 -2.49 -0.45; Si 2.15 1.58 -1.72; H 2.91 -1.13 1.39; H -1.28 0.22 -3.68; Si 1.28 -0.64 -3.86; H -0.77 -4.00 -0.93; H 0.11 -1.54 -4.04; H 2.99 -2.02 -2.85; C 2.89 -1.52 -3.82", "rates": {"25 °C": {"log10_prefactor_per_s": 11.2, "log10_rate_once_there_per_s": 4.8, "log10_rate_at_1_bar_per_s": 4.7, "its_range_over_the_methods": [1.3, 4.7], "free_energy_of_reaction_eV": -0.46}, "400 °C": {"log10_prefactor_per_s": 11.5, "log10_rate_once_there_per_s": 8.6, "log10_rate_at_1_bar_per_s": 5.5, "its_range_over_the_methods": [3.6, 5.5], "free_energy_of_reaction_eV": 0.14}, "900 °C": {"log10_prefactor_per_s": 11.5, "log10_rate_once_there_per_s": 9.9, "log10_rate_at_1_bar_per_s": 5.6, "its_range_over_the_methods": [4.6, 5.6], "free_energy_of_reaction_eV": 0.93}}}}, {"cell": 1, "atoms_M_and_X": [27, 74], "chosen_for": "a low top and low products", "outcome": "The path has 2 saddles. The barrier counts from another minimum of the molecule's, which lies 0.09 eV under the path's start.", "over_the_free_gas_and_the_bare_film_eV": {"before the top": {"r²SCAN+rVV10": -0.45, "r²SCAN": -0.22, "rev-vdW-DF2": -0.45, "PBE0-D3(BJ)": -0.45}, "top": {"r²SCAN+rVV10": 0.38, "r²SCAN": 0.6, "rev-vdW-DF2": 0.34, "PBE0-D3(BJ)": 0.45}, "products": {"r²SCAN+rVV10": -2.14, "r²SCAN": -1.91, "rev-vdW-DF2": -1.99, "PBE0-D3(BJ)": -2.12}}, "barrier_eV": {"r²SCAN+rVV10": 0.83, "r²SCAN": 0.82, "rev-vdW-DF2": 0.79, "PBE0-D3(BJ)": 0.9}, "r²SCAN+rVV10": {"zero-point_energies_to_add_eV": {"before the top": 0.04, "top": 0.09, "products": 0.15}, "top's_imaginary_wavenumber_with_the_rest_of_the_film_held_per_cm": 24, "each_step's_start,_saddle_and_end_over_the_path's_start,_at_the_search's_settings,_eV": [[0.0, 0.25, 0.15], [0.15, 0.75, -1.77]], "bare_film": {"M's_neighbours_Å": "H 1.49, N 1.77, C 1.85, C 1.89", "X's_neighbours_Å": "H 1.10, Si 1.88, Si 1.89, Si 1.92", "angles_at_X_from_M_degrees": [90, 110, 146], "distances_Å": {"M–X": 1.89}, "Bader_charges": {"M": 2.83, "X": -2.11}, "gap_at_Γ_eV": {"r²SCAN+rVV10": 3.94, "PBE0-D3(BJ)": 5.49}}, "before the top": {"distances_Å": {"M–X": 1.89, "M–Y": 4.51, "Y–H": 1.31, "X–H": 3.83}, "Bader_charges": {"M": 2.83, "X": -2.11, "Y": -0.37, "H": 0.32}, "Y's_neighbours_Å": "H 1.31", "gap_at_Γ_eV": {"r²SCAN+rVV10": 3.99, "PBE0-D3(BJ)": 5.57}}, "top": {"distances_Å": {"M–X": 2.8, "M–Y": 2.92, "Y–H": 2.56, "X–H": 1.1}, "Bader_charges": {"M": 2.67, "X": -1.43, "Y": -0.78, "H": 0.11}, "gap_at_Γ_eV": {"r²SCAN+rVV10": 2.6, "PBE0-D3(BJ)": 4.24}}, "products": {"distances_Å": {"M–X": 3.84, "M–Y": 2.09, "Y–H": 3.87, "X–H": 1.1}, "Bader_charges": {"M": 2.86, "X": -1.41, "Y": -0.78, "H": 0.01}, "Y's_neighbours_Å": "Si 2.09", "gap_at_Γ_eV": {"r²SCAN+rVV10": 4.05, "PBE0-D3(BJ)": 5.61}}, "atoms_about_M_at_the_top_Å": "Si(M) 0.00 0.00 0.00; H -1.28 -0.70 -0.19; N -0.01 1.39 -0.96; C 1.71 -0.50 0.26; H -1.04 0.82 1.84; H 1.84 -1.34 -0.44; H -0.92 1.70 -1.32; H 1.79 -0.98 1.23; H(H) 0.39 0.15 2.69; C(X) -0.25 1.03 2.59; Cl(Y) -0.01 -2.25 1.86; H -2.52 1.42 0.59; Si 0.78 2.64 2.52; H -2.81 -1.96 1.99; Si -1.29 1.29 4.15; C 2.16 2.05 3.78; H -2.17 -2.94 3.29; C -2.90 2.02 3.49; H 1.37 0.04 5.51; N -0.20 2.14 5.28", "rates": {"25 °C": {"log10_prefactor_per_s": 11.2, "log10_rate_once_there_per_s": -2.8, "log10_rate_at_1_bar_per_s": -2.9, "its_range_over_the_methods": [-6.2, -2.3], "free_energy_of_reaction_eV": -1.56}, "400 °C": {"log10_prefactor_per_s": 11.7, "log10_rate_once_there_per_s": 5.5, "log10_rate_at_1_bar_per_s": 2.1, "its_range_over_the_methods": [0.4, 2.3], "free_energy_of_reaction_eV": -0.99}, "900 °C": {"log10_prefactor_per_s": 11.8, "log10_rate_once_there_per_s": 8.3, "log10_rate_at_1_bar_per_s": 3.7, "its_range_over_the_methods": [2.7, 3.8], "free_energy_of_reaction_eV": -0.25}}}}, {"cell": 1, "atoms_M_and_X": [28, 81], "chosen_for": "being typical", "outcome": "The path has 2 saddles.", "over_the_free_gas_and_the_bare_film_eV": {"before the top": {"r²SCAN+rVV10": -0.37, "r²SCAN": -0.15, "rev-vdW-DF2": -0.35, "PBE0-D3(BJ)": -0.37}, "top": {"r²SCAN+rVV10": 1.79, "r²SCAN": 2.08, "rev-vdW-DF2": 1.77, "PBE0-D3(BJ)": 1.78}, "products": {"r²SCAN+rVV10": -0.1, "r²SCAN": 0.2, "rev-vdW-DF2": -0.05, "PBE0-D3(BJ)": -0.15}}, "barrier_eV": {"r²SCAN+rVV10": 2.16, "r²SCAN": 2.23, "rev-vdW-DF2": 2.12, "PBE0-D3(BJ)": 2.15}, "r²SCAN+rVV10": {"zero-point_energies_to_add_eV": {"before the top": 0.03, "top": 0.1, "products": 0.17}, "top's_imaginary_wavenumber_with_the_rest_of_the_film_held_per_cm": 62, "each_step's_start,_saddle_and_end_over_the_path's_start,_at_the_search's_settings,_eV": [[0.0, 2.04, 1.55], [1.55, 2.19, 0.29]], "bare_film": {"M's_neighbours_Å": "N 1.79, C 1.85, C 1.85, C 1.87", "X's_neighbours_Å": "H 1.09, H 1.10, Si 1.87, Si 1.88", "angles_at_X_from_M_degrees": [105, 113, 117], "distances_Å": {"M–X": 1.87}, "Bader_charges": {"M": 2.86, "X": -1.46}, "gap_at_Γ_eV": {"r²SCAN+rVV10": 3.94, "PBE0-D3(BJ)": 5.49}}, "before the top": {"distances_Å": {"M–X": 1.87, "M–Y": 5.47, "Y–H": 1.29, "X–H": 4.55}, "Bader_charges": {"M": 2.86, "X": -1.46, "Y": -0.33, "H": 0.32}, "Y's_neighbours_Å": "H 1.29", "gap_at_Γ_eV": {"r²SCAN+rVV10": 3.94, "PBE0-D3(BJ)": 5.52}}, "top": {"distances_Å": {"M–X": 2.54, "M–Y": 3.04, "Y–H": 2.12, "X–H": 1.13}, "Bader_charges": {"M": 2.74, "X": -0.83, "Y": -0.71, "H": -0.08}, "gap_at_Γ_eV": {"r²SCAN+rVV10": 2.79, "PBE0-D3(BJ)": 4.39}}, "products": {"distances_Å": {"M–X": 3.47, "M–Y": 2.08, "Y–H": 2.7, "X–H": 1.09}, "Bader_charges": {"M": 2.85, "X": -0.73, "Y": -0.77, "H": -0.03}, "Y's_neighbours_Å": "Si 2.08", "gap_at_Γ_eV": {"r²SCAN+rVV10": 4.19, "PBE0-D3(BJ)": 5.74}}, "atoms_about_M_at_the_top_Å": "Si(M) 0.00 0.00 0.00; N 0.33 1.59 0.58; C 0.52 -1.19 1.25; C -1.76 -0.21 -0.38; H(H) 0.94 -0.49 -1.59; H -0.03 -2.10 0.98; C(X) 0.43 -1.38 -2.08; H 0.25 -2.21 -1.40; H 2.21 -1.39 -0.35; Si -0.28 -0.22 2.66; Si -1.25 2.23 1.03; Si 1.72 1.64 1.70; Cl(Y) 2.10 1.26 -1.80; H 1.33 -1.61 -2.68; Si -0.97 -0.88 -3.20; H 0.20 3.06 -2.05; Si 0.12 2.23 -3.27; H -0.91 -3.73 -1.01; H 3.72 1.93 0.43; H 1.12 1.54 -4.15; H 4.44 1.09 -1.45; N -0.57 -1.34 -4.79; H -0.20 -2.29 -4.80; H 3.52 1.06 -4.01", "rates": {"25 °C": {"log10_prefactor_per_s": 10.2, "log10_rate_once_there_per_s": -26.3, "log10_rate_at_1_bar_per_s": -26.8, "its_range_over_the_methods": [-31.6, -26.4], "free_energy_of_reaction_eV": 0.51}, "400 °C": {"log10_prefactor_per_s": 10.6, "log10_rate_once_there_per_s": -5.6, "log10_rate_at_1_bar_per_s": -9.0, "its_range_over_the_methods": [-11.1, -8.8], "free_energy_of_reaction_eV": 1.09}, "900 °C": {"log10_prefactor_per_s": 10.7, "log10_rate_once_there_per_s": 1.4, "log10_rate_at_1_bar_per_s": -2.8, "its_range_over_the_methods": [-4.1, -2.7], "free_energy_of_reaction_eV": 1.86}}}}, {"cell": 2, "atoms_M_and_X": [29, 63], "chosen_for": "being typical", "outcome": "By DFT, the molecule splits at another bond first, so only these products are given, as DFT relaxed them from the potential's.", "over_the_free_gas_and_the_bare_film_eV": {"products": {"r²SCAN+rVV10": 0.33, "r²SCAN": 0.58, "rev-vdW-DF2": 0.36, "PBE0-D3(BJ)": 0.27}}, "r²SCAN+rVV10": {"zero-point_energies_to_add_eV": {"products": 0.14}, "bare_film": {"M's_neighbours_Å": "N 1.75, C 1.87, C 1.88, C 1.91", "X's_neighbours_Å": "Si 1.87, Si 1.88, Si 1.91, Si 1.91", "angles_at_X_from_M_degrees": [99, 102, 108], "distances_Å": {"M–X": 1.91}, "Bader_charges": {"M": 2.85, "X": -2.76}, "gap_at_Γ_eV": {"r²SCAN+rVV10": 3.89, "PBE0-D3(BJ)": 5.46}}, "products": {"distances_Å": {"M–X": 3.35, "M–Y": 2.11, "Y–H": 2.66, "X–H": 1.09}, "Bader_charges": {"M": 2.84, "X": -2.09, "Y": -0.77, "H": 0.01}, "Y's_neighbours_Å": "Si 2.11", "gap_at_Γ_eV": {"r²SCAN+rVV10": 3.9, "PBE0-D3(BJ)": 5.47}}, "atoms_about_M_in_the_products_Å": "Si(M) 0.00 0.00 0.00; N 0.39 -1.49 -0.92; C 1.35 1.21 -0.41; C -1.67 0.82 -0.18; Cl(Y) -0.02 0.21 2.10; H(H) 2.00 -0.86 0.73; H -1.54 1.79 0.31; H -2.41 0.29 0.42; H 1.49 1.94 0.40; H 2.30 0.71 -0.58; H -2.03 0.97 -1.20; Si 0.46 -1.09 -2.65; Si 0.87 2.02 -1.98; C(X) 2.79 -1.55 1.03; H 3.17 -0.91 -1.59; N 0.34 -2.51 2.81; Si 1.86 -2.88 2.02; H 3.69 1.03 1.27; Si 3.43 -2.03 -0.66; Si 3.92 -0.32 1.86; H 5.37 -0.57 1.58", "rates": {"25 °C": {"free_energy_of_reaction_eV": 0.91}, "400 °C": {"free_energy_of_reaction_eV": 1.51}, "900 °C": {"free_energy_of_reaction_eV": 2.27}}}}, {"cell": 3, "atoms_M_and_X": [14, 70], "chosen_for": "being typical", "outcome": "The path has 2 saddles. The barrier counts from another minimum of the molecule's, which lies 0.07 eV under the path's start. That minimum was found close by in another search, which may not be among these runs. With the rest of the film held, the reacting atoms have no unstable vibration at the top, so their softest stands in for it, and any rate is rougher. The products' lowest form is 0.07 eV under the path's own end.", "over_the_free_gas_and_the_bare_film_eV": {"before the top": {"r²SCAN+rVV10": -0.3, "r²SCAN": -0.03, "rev-vdW-DF2": -0.26, "PBE0-D3(BJ)": -0.34}, "top": {"r²SCAN+rVV10": 2.05, "r²SCAN": 2.35, "rev-vdW-DF2": 1.99, "PBE0-D3(BJ)": 2.04}, "products": {"r²SCAN+rVV10": 0.88, "r²SCAN": 1.15, "rev-vdW-DF2": 0.87, "PBE0-D3(BJ)": 0.81}}, "barrier_eV": {"r²SCAN+rVV10": 2.35, "r²SCAN": 2.38, "rev-vdW-DF2": 2.25, "PBE0-D3(BJ)": 2.37}, "r²SCAN+rVV10": {"zero-point_energies_to_add_eV": {"before the top": 0.05, "top": 0.06, "products": 0.16}, "each_step's_start,_saddle_and_end_over_the_path's_start,_at_the_search's_settings,_eV": [[0.0, 2.08, 2.04], [2.04, 2.3, 1.19]], "bare_film": {"M's_neighbours_Å": "H 1.49, N 1.76, C 1.85, C 1.89", "X's_neighbours_Å": "H 1.10, Si 1.85, Si 1.85, Si 1.89", "angles_at_X_from_M_degrees": [106, 110, 116], "distances_Å": {"M–X": 1.85}, "Bader_charges": {"M": 2.83, "X": -2.12}, "gap_at_Γ_eV": {"r²SCAN+rVV10": 4.08, "PBE0-D3(BJ)": 5.67}}, "before the top": {"distances_Å": {"M–X": 1.84, "M–Y": 3.71, "Y–H": 1.36, "X–H": 3.65}, "Bader_charges": {"M": 2.82, "X": -2.12, "Y": -0.49, "H": 0.39}, "Y's_neighbours_Å": "H 1.36", "gap_at_Γ_eV": {"r²SCAN+rVV10": 4.07, "PBE0-D3(BJ)": 5.66}}, "top": {"distances_Å": {"M–X": 2.13, "M–Y": 2.55, "Y–H": 2.48, "X–H": 1.15}, "Bader_charges": {"M": 2.79, "X": -1.69, "Y": -0.73, "H": 0.06}, "gap_at_Γ_eV": {"r²SCAN+rVV10": 3.86, "PBE0-D3(BJ)": 5.45}}, "products": {"distances_Å": {"M–X": 2.78, "M–Y": 2.11, "Y–H": 4.05, "X–H": 1.08}, "Bader_charges": {"M": 2.79, "X": -1.36, "Y": -0.77, "H": -0.09}, "Y's_neighbours_Å": "Si 2.11", "gap_at_Γ_eV": {"r²SCAN+rVV10": 4.09, "PBE0-D3(BJ)": 5.69}}, "atoms_about_M_at_the_top_Å": "Si(M) 0.00 0.00 0.00; H -0.99 -0.79 0.77; N 0.77 1.52 -0.34; H(H) -1.21 0.05 -1.36; C 1.59 -1.01 0.32; C(X) -0.53 -0.65 -1.96; Cl(Y) -1.90 1.65 0.40; Si 1.90 1.98 0.87; H -1.31 -0.43 -2.73; Si 0.72 0.24 -3.17; Si -0.85 -2.52 -1.99; H -3.26 0.25 -0.78; N 0.03 1.82 -3.04; H -3.25 -0.33 -2.46; C -3.78 -0.38 -1.51; H -3.88 1.08 1.63; H -0.91 4.26 1.34; N -1.17 -2.79 -3.71; H -4.76 1.85 0.40", "rates": {"25 °C": {"log10_prefactor_per_s": 12.1, "log10_rate_once_there_per_s": -27.7, "log10_rate_at_1_bar_per_s": -30.4, "its_range_over_the_methods": [-35.5, -29.3], "free_energy_of_reaction_eV": 1.46}, "400 °C": {"log10_prefactor_per_s": 12.3, "log10_rate_once_there_per_s": -5.3, "log10_rate_at_1_bar_per_s": -10.6, "its_range_over_the_methods": [-12.8, -10.1], "free_energy_of_reaction_eV": 2.04}, "900 °C": {"log10_prefactor_per_s": 12.4, "log10_rate_once_there_per_s": 2.3, "log10_rate_at_1_bar_per_s": -3.7, "its_range_over_the_methods": [-5.0, -3.4], "free_energy_of_reaction_eV": 2.79}}}}], "run_times": ["r²SCAN+rVV10 relaxation of the film alone, in VASP, 3 runs (140 atoms): 214 to 271 s each on 16 vCPUs (AMD EPYC, Intel Xeon).", "a search for the reaction's paths with the learned potential PET-MAD and D3(BJ), 3 runs (142 atoms): 2,508 to 6,235 s each on 32 vCPUs (AMD EPYC, Intel Xeon).", "r²SCAN+rVV10 search for the saddle and its two sides, in VASP, with the learned potential PET-MAD choosing the steps, 5 runs (142 atoms): 2,329 to 8,249 s each on 16 vCPUs (AMD EPYC, Intel Xeon).", "r²SCAN+rVV10 relaxation of the products, in VASP, with the learned potential PET-MAD choosing the steps, 5 runs (142 atoms): 146 to 363 s each on 16 vCPUs (AMD EPYC).", "single points in r²SCAN+rVV10, then rev-vdW-DF2, then r²SCAN, then PBE0-D3(BJ), in VASP, 17 runs (2 to 142 atoms): 176 to 1,683 s each on 16 vCPUs (AMD EPYC, Intel Xeon).", "r²SCAN+rVV10 vibrations of the reacting atoms, by finite differences, in VASP, 18 runs (140 to 142 atoms): 590 to 1,802 s each on 16 vCPUs (AMD EPYC, Intel Xeon).", "r²SCAN+rVV10 single points with no spin, opposed spins and as a triplet, in VASP, 9 runs (142 atoms): 453 to 902 s each on 16 vCPUs (AMD EPYC, Intel Xeon).", "r²SCAN+rVV10 relaxation of the film once the gas is taken out, in VASP, with the learned potential PET-MAD choosing the steps, 5 runs (140 atoms): 158 to 403 s each on 16 vCPUs (AMD EPYC, Intel Xeon).", "r²SCAN+rVV10 relaxation and vibrations of the free gas, in VASP (2 atoms): 303 s on 16 vCPUs (Intel Xeon)."]}